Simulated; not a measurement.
{"title": "On MgCl₂(10-14), one Mg atom takes 2 I in exchange for the surface's halide", "sort": "ligand exchange", "process": "A model of a step in thermal atomic layer etching. Materials and reagents are varied systematically, so this pair needn't be a known or workable etch.", "surface": "MgCl₂(10-14). The reacting atom is one of the top Mg atoms, chosen for its low coordination. It starts with 5 Cl as neighbours, of which no Cl is terminal.", "notation": "Each energy is that of its equation's right side less the left, so it's negative where energy is released. What isn't in square brackets is a gas.", "series": [{"series": "On chlorides, heavier halides and chlorinated surfaces, a metal atom takes 2 I in exchange for the surface's halide", "what_changes": "the surface", "here": "MgCl₂(10-14)"}, {"series": "On the (10-14) face of a dichloride of the CdCl₂ type, a metal atom takes 2 I in exchange for the surface's halide", "what_changes": "the compound", "here": "MgCl₂"}, {"series": "On MgCl₂(10-14), one Mg atom takes 2 of an anionic ligand in exchange for the surface's halide", "what_changes": "the ligand", "here": "I"}, {"series": "On MgCl₂(10-14), one Mg atom takes one I after another", "what_changes": "their number", "here": 2}, {"series": "On chlorides, heavier halides and chlorinated surfaces, a metal atom takes as many I as its valence", "what_changes": "the surface", "here": "MgCl₂(10-14)"}], "method": {"slab": "The slab was cut from the crystal, at r²SCAN+rVV10's lattice, as a stoichiometric and nonpolar one whose ending the learned potential PET-MAD chose. Both its sides were relaxed in r²SCAN+rVV10 before its lowest atoms were held. For this record DFT relaxed all but the 18 held atoms of the slab's 72 (Mg₂₄Cl₄₈), in a periodic cell of 13.03 by 13.03 Å at 113° (1.56 nm²) that is 27.5 Å high.", "dft": "Plane-wave PAW DFT in our DFT code, with a cutoff of 570 eV (around which the plane waves fade out), the Γ point alone, Gaussian smearing of 0.02 eV and a dipole correction. Each gas is one molecule in a box, at the same cutoff. Structures were converged on r²SCAN+rVV10's own forces, to 0.03 eV/Å unless a doubt says otherwise, by our optimiser, in which a learned potential only chooses the next point. Each energy is then a single point with a search for lower electronic states, magnetic ones included. The values in HSE06-D3(BJ), rev-vdW-DF2, RPBE and ωB97M-V are such single points on r²SCAN+rVV10's structures, and not those methods' own minima or saddles. RPBE has no dispersion term, so can put a state that dispersion binds, as it does a large adsorbed molecule, far too high.", "search": "Each changed surface was searched with the potential PET-MAD-S 1.6, learned from r²SCAN without spin, with D3(BJ) added, in 144 to 480 relaxations from random starts, short hot dynamics, ligands placed anew and hops of anions. Only forms in which every ligand is whole and bonded to the reacting atom, and no other metal atom has moved by over 1.6 Å, were counted. Those counts include a deeper search, from new starts and with more moves of anions, for the surface with 2 I on its Mg atom and 2 Cl fewer and the surface without its Mg atom and 2 Cl. The vacancy was also searched without the limit on moves, which gained 0.1 eV at most. Molecules' shapes and spins were searched with the learned potential OrbMol-v2. DFT relaxed the lowest one or few of each, and its own lowest is given. A lower form may exist.", "crystal": "The bulk crystal is MgCl₂ in the space group R-3m, relaxed in r²SCAN+rVV10, with a 7×7×7 mesh of k-points."}, "known_errors": ["This sort missed our check against the temperatures at which chlorosilanes and TiCl₄ begin to etch fluoride powders, which tests only an order. Over 17 cases, the energy of an atom's whole removal from one flat face in r²SCAN+rVV10 put 28 of 38 like pairs (74%) in the measured order, where the mark was 75% and chance gives 50%. Those cases rest on seven slabs, and no other ligand or sort of surface was tested.", "A search with twice the effort and another seed led DFT to a form of one of the changed surfaces over 0.1 eV lower in 11 of 46 repeated cases (by up to 1.33 eV). Those repeats were made without any deeper search. On halides, slabs with 1.5 to 2.1 times the atoms changed 12 cases' energies by 0.076 eV on average (2.1% of their mean size), and by at most 0.22. VASP, on the same structures and where it found the same total moments, changed 26 cases' energies by 0.035 eV on average (1.3% of their mean size), and by at most 0.18. A finer k-mesh changed 24 cases' energies by 0.007 eV on average (0.2% of their mean size), and by at most 0.08.", "With two or more ligands on the atom, one search alone can miss a far lower form. ", "Molecules and crystals passed our check of the changes between like cases, against measured or tabulated enthalpies, which include the vibrations that these energies lack. r²SCAN+rVV10's mean errors, with their shares of the enthalpies' mean size, were 0.17 eV (5%) for 19 sublimations of halides, 0.10 eV (9%) for 13 gaseous dimers and adducts, 0.31 eV (33%) for 9 gas reactions that each exchange two to four F for Cl (half of it from InF₃ alone) and 0.33 eV (35%) for 4 reactions that form gaseous acetylacetonates. In the first two groups its values mostly lie above the enthalpies. On r²SCAN+rVV10's structures the four shares were 4, 8, 50 and 52% in HSE06-D3(BJ); 11, 10, 39 and 46% in rev-vdW-DF2; 43, 42, 41 and 53% in RPBE; 4, 5, 35 and 24% in ωB97M-V.", "Energies are electronic ones, extrapolated to no smearing, with no zero-point, thermal or entropy terms and no spin–orbit coupling. They hold for this slab and coverage, and the slab's size wasn't varied for this case.", "These are differences between minima. No barrier was calculated, nor any decomposition of the ligands, and each gas is the one written molecule, though some would condense or form larger ones."], "values": [{"quantity": "energy to take up the last ligand from its acid", "definition": "[the surface with 1 I on its Mg atom and 1 Cl fewer] + HI → [the surface with 2 I on its Mg atom and 2 Cl fewer] + HCl", "eV": {"r²SCAN+rVV10": 0.17, "HSE06-D3(BJ)": -0.02, "rev-vdW-DF2": 0.19, "RPBE": 0.3, "ωB97M-V": 0.11}, "agreement": "The 4 methods with dispersion lie on both sides of zero, and span 0.21 eV, or 124% of r²SCAN+rVV10's value. RPBE, without dispersion, has the same sign as r²SCAN+rVV10."}, {"quantity": "energy for the atom to leave with its ligands", "definition": "[the surface with 2 I on its Mg atom and 2 Cl fewer] → [the surface without its Mg atom and 2 Cl] + MgI₂", "eV": {"r²SCAN+rVV10": 2.94, "HSE06-D3(BJ)": 3.3, "rev-vdW-DF2": 2.63, "RPBE": 1.3, "ωB97M-V": 3.06}, "agreement": "The 4 methods with dispersion agree on the sign, and span 0.67 eV, or 23% of r²SCAN+rVV10's value. RPBE, without dispersion, has the same sign as r²SCAN+rVV10."}, {"quantity": "energy for the atom to leave as its plain halide", "definition": "[the starting surface] → [the surface without its Mg atom and 2 Cl] + MgCl₂", "eV": {"r²SCAN+rVV10": 3.39, "HSE06-D3(BJ)": 3.48, "rev-vdW-DF2": 3.07, "RPBE": 1.98, "ωB97M-V": 3.39}, "agreement": "The 4 methods with dispersion agree on the sign, and span 0.41 eV, or 12% of r²SCAN+rVV10's value. RPBE, without dispersion, has the same sign as r²SCAN+rVV10."}, {"quantity": "energy of the whole removal from this site", "definition": "[the starting surface] + 2 HI → [the surface without its Mg atom and 2 Cl] + MgI₂ + 2 HCl", "eV": {"r²SCAN+rVV10": 3.24, "HSE06-D3(BJ)": 3.24, "rev-vdW-DF2": 2.98, "RPBE": 1.85, "ωB97M-V": 3.26}, "agreement": "The 4 methods with dispersion agree on the sign, and span 0.28 eV, or 9% of r²SCAN+rVV10's value. RPBE, without dispersion, has the same sign as r²SCAN+rVV10."}, {"quantity": "energy of the whole removal from the bulk crystal", "definition": "[one Mg atom's share of the bulk crystal] + 2 HI → MgI₂ + 2 HCl", "eV": {"r²SCAN+rVV10": 2.56, "HSE06-D3(BJ)": 2.55, "rev-vdW-DF2": 2.33, "RPBE": 1.39, "ωB97M-V": 2.57}, "agreement": "The 4 methods with dispersion agree on the sign, and span 0.24 eV, or 9% of r²SCAN+rVV10's value. RPBE, without dispersion, has the same sign as r²SCAN+rVV10."}], "states": {"about": "All of these are r²SCAN+rVV10's, unless a key names another method. An atom's number is its place in the cell, and a bonded neighbour is any atom within about 1.3 times the sum of the covalent radii. A slab's gap and edges are those of the whole thin slab at its k-points, surface states and underside included, so they aren't the material's own. Where a molecule has no bound empty level, its LUMO is a state of its box. The dipole is the whole cell's, and is positive where its positive end is on top. Numbers differ from state to state. Positions are those of the reacting atom, its ligands and their bonded neighbours, or of the atoms around a vacancy, with the vacuum along +z.", "each": [{"state": "the starting surface", "formula": "Mg₂₄Cl₄₈", "bonded_neighbours_Å": {"Mg24": "Cl66 2.39, Cl61 2.39, Cl48 2.44, Cl58 2.56, Cl59 2.56"}, "bonds_that_tie_it_to_the_surface_Å": {"Mg24": [2.39, 2.39, 2.44, 2.56, 2.56]}, "bader_charges_e": {"Mg24": 1.74}, "gap_eV": {"r²SCAN+rVV10": 6.11, "HSE06-D3(BJ)": 6.69}, "band_edges_from_the_vacuum_eV": {"r²SCAN+rVV10": {"highest_filled": -7.84, "lowest_empty": -1.73}, "HSE06-D3(BJ)": {"highest_filled": -8.43, "lowest_empty": -1.74}}, "dipole_e_Å": 0.01, "positions_Å": "Mg24 9.83 1.74 13.87; Cl48 9.98 1.96 11.45; Cl58 9.31 4.24 13.98; Cl59 12.34 2.24 13.98; Cl61 10.53 -0.49 14.39; Cl66 7.51 1.51 14.39"}, {"state": "the surface with 1 I on its Mg atom and 1 Cl fewer", "formula": "Mg₂₄ICl₄₇", "other_starts_relaxed_by_dft_lie_higher_by_eV": [0.04, 0.41], "bonded_neighbours_Å": {"Mg24": "Cl65 2.40, Cl48 2.45, Cl58 2.51, Cl59 2.59, I72 2.76"}, "bonds_that_tie_it_to_the_surface_Å": {"Mg24": [2.4, 2.45, 2.51, 2.59]}, "ligands'_bonds_to_metal_atoms_Å": ["I: I72–Mg15 2.76, I72–Mg24 2.76"], "rise_from_its_starting_place_Å": 0.08, "bader_charges_e": {"Mg24": 1.72, "I72": -0.79}, "gap_eV": {"r²SCAN+rVV10": 5.1, "HSE06-D3(BJ)": 5.52}, "dipole_e_Å": -0.06}, {"state": "the surface with 2 I on its Mg atom and 2 Cl fewer", "formula": "Mg₂₄I₂Cl₄₆", "other_starts_relaxed_by_dft_lie_higher_by_eV": [0.04, 0.11, 0.31], "bonded_neighbours_Å": {"Mg24": "Cl64 2.40, Cl48 2.46, Cl58 2.65, I72 2.73, I71 2.84"}, "bonds_that_tie_it_to_the_surface_Å": {"Mg24": [2.4, 2.46, 2.65]}, "ligands'_bonds_to_metal_atoms_Å": ["I: I71–Mg17 2.96, I71–Mg23 2.90, I71–Mg24 2.84", "I: I72–Mg15 2.78, I72–Mg24 2.73"], "rise_from_its_starting_place_Å": 0.13, "bader_charges_e": {"Mg24": 1.71, "I71": -0.8, "I72": -0.79, "sum over the ligands": -1.59}, "gap_eV": {"r²SCAN+rVV10": 5.15, "HSE06-D3(BJ)": 5.56}, "band_edges_from_the_vacuum_eV": {"r²SCAN+rVV10": {"highest_filled": -6.94, "lowest_empty": -1.8}, "HSE06-D3(BJ)": {"highest_filled": -7.37, "lowest_empty": -1.8}}, "dipole_e_Å": -0.07, "positions_Å": "Mg15 12.98 -0.29 13.94; Mg17 9.45 4.45 11.53; Mg23 6.69 3.76 13.92; Mg24 9.77 1.73 14.00; Cl48 9.97 1.99 11.56; Cl58 12.39 2.16 13.99; Cl64 7.39 1.50 14.20; I71 9.43 4.50 14.48; I72 10.45 -0.72 15.00"}, {"state": "HI", "formula": "HI", "bonded_neighbours_Å": {"H1": "I2 1.61"}, "bader_charges_e": {"H1": -0.06, "I2": 0.06}}, {"state": "HCl", "formula": "HCl", "bonded_neighbours_Å": {"H1": "Cl2 1.28"}, "bader_charges_e": {"H1": 0.29, "Cl2": -0.29}}, {"state": "the surface without its Mg atom and 2 Cl", "formula": "Mg₂₃Cl₄₆", "bonded_neighbours_Å": {"Cl46": "Mg20 2.39, Mg17 2.39", "Cl63": "Mg23 2.30, Mg17 2.50", "Cl57": "Mg15 2.29, Mg20 2.50", "Mg17": "Cl46 2.39, Cl63 2.50, Cl49 2.51, Cl56 2.58, Cl44 2.59, Cl32 2.61", "Mg23": "Cl63 2.30, Cl62 2.34, Cl56 2.39, Cl54 2.40", "Mg15": "Cl57 2.29, Cl59 2.34, Cl47 2.39, Cl58 2.40", "Cl56": "Mg23 2.39, Mg14 2.50, Mg17 2.58", "Mg14": "Cl44 2.46, Cl31 2.47, Cl40 2.47, Cl56 2.50, Cl41 2.53, Cl54 2.54"}, "gap_eV": {"r²SCAN+rVV10": 5.61, "HSE06-D3(BJ)": 6.21}, "dipole_e_Å": 0.23, "positions_Å": "Mg14 6.40 6.47 11.41; Mg15 13.34 -0.01 13.90; Mg17 9.42 4.27 11.63; Mg23 6.79 4.21 13.86; Cl46 9.98 1.95 11.47; Cl56 6.86 4.01 11.48; Cl57 12.39 2.07 14.11; Cl63 9.07 4.16 14.10"}, {"state": "MgI₂", "formula": "MgI₂", "bonded_neighbours_Å": {"Mg1": "I3 2.53, I2 2.53"}, "bader_charges_e": {"Mg1": 1.61, "I2": -0.81, "I3": -0.81}, "homo_lumo_gap_eV": {"r²SCAN+rVV10": 4.77, "HSE06-D3(BJ)": 5.1}, "positions_Å": "Mg1 8.01 8.00 8.50; I2 8.55 7.82 6.04; I3 7.46 8.18 10.97"}, {"state": "MgCl₂", "formula": "MgCl₂", "bonded_neighbours_Å": {"Mg1": "Cl3 2.17, Cl2 2.17"}, "bader_charges_e": {"Mg1": 1.7, "Cl3": -0.85}}]}, "run_times": ["r²SCAN+rVV10 relaxation in our DFT code, with the learned potential PET-MAD choosing the steps, 10 runs (69 to 72 atoms): 32 to 98 s each on 16 vCPUs (AMD EPYC, Intel Xeon).", "r²SCAN+rVV10 single point in our DFT code, with a search for lower electronic states, 10 runs (69 to 72 atoms): 41 to 339 s each on 16 vCPUs (AMD EPYC, Intel Xeon, Intel Xeon 6975P-C).", "search for low forms with the learned potential PET-MAD and D3(BJ), 7 runs (69 to 72 atoms): 453 to 1,214 s each on 16 vCPUs (AMD EPYC, Intel Xeon).", "search for low forms with the learned potential PET-MAD and D3(BJ) (72 atoms): 711 s on 32 vCPUs (AMD EPYC).", "rev-vdW-DF2 single point in our DFT code, with a search for lower electronic states, 5 runs (69 to 72 atoms): 30 to 64 s each on 16 vCPUs (AMD EPYC, Intel Xeon).", "RPBE single point in our DFT code, with a search for lower electronic states, 5 runs (69 to 72 atoms): 20 to 94 s each on 16 vCPUs (AMD EPYC, Intel Xeon).", "HSE06-D3(BJ) single point in our DFT code, with a search for lower electronic states, 3 runs (69 to 72 atoms): 12 to 16 s each on one H200.", "ωB97M-V single point in our DFT code, with a search for lower electronic states, 3 runs (69 to 72 atoms): 26 to 29 s each on one H200.", "HSE06-D3(BJ) single point in our DFT code, with a search for lower electronic states, 2 runs (72 atoms): 181 to 396 s each on 16 vCPUs (AMD EPYC, Intel Xeon).", "ωB97M-V single point in our DFT code, with a search for lower electronic states, 2 runs (72 atoms): 932 to 1,621 s each on 16 vCPUs (Intel Xeon).", "search for a molecule's low forms with the learned potential OrbMol-v2, 4 runs (2 to 3 atoms): 8 to 13 s each on 8 vCPUs (AMD EPYC, Intel Xeon).", "r²SCAN+rVV10 relaxation of a molecule in our DFT code, with the learned potential OrbMol-v2 choosing the steps, 4 runs (2 to 3 atoms): 12 to 27 s each on 16 vCPUs (AMD EPYC, Intel Xeon).", "r²SCAN+rVV10 single point of a molecule in our DFT code, with a search for lower electronic states, 4 runs (2 to 3 atoms): 32 to 56 s each on 8 vCPUs (AMD EPYC).", "rev-vdW-DF2 single point of a molecule in our DFT code, with a search for lower electronic states, 4 runs (2 to 3 atoms): 21 to 47 s each on 8 vCPUs (AMD EPYC, Intel Xeon).", "RPBE single point of a molecule in our DFT code, with a search for lower electronic states, 4 runs (2 to 3 atoms): 9 to 24 s each on 8 vCPUs (AMD EPYC, Intel Xeon).", "HSE06-D3(BJ) single point of a molecule in our DFT code, with a search for lower electronic states, 4 runs (2 to 3 atoms): 17 to 65 s each on 8 vCPUs (AMD EPYC, Intel Xeon).", "ωB97M-V single point of a molecule in our DFT code, with a search for lower electronic states, 4 runs (2 to 3 atoms): 52 to 170 s each on 8 vCPUs (AMD EPYC, Intel Xeon).", "r²SCAN+rVV10 single point of the bulk crystal in our DFT code, with a search for lower electronic states (3 atoms): 4 s on 16 vCPUs (AMD EPYC).", "rev-vdW-DF2 single point of the bulk crystal in our DFT code, with a search for lower electronic states (3 atoms): 4 s on 16 vCPUs (AMD EPYC).", "RPBE single point of the bulk crystal in our DFT code, with a search for lower electronic states (3 atoms): 4 s on 16 vCPUs (AMD EPYC).", "HSE06-D3(BJ) single point of the bulk crystal in our DFT code, with a search for lower electronic states (3 atoms): 69 s on 16 vCPUs (AMD EPYC).", "ωB97M-V single point of the bulk crystal in our DFT code, with a search for lower electronic states (3 atoms): 16 s on one H200."]}